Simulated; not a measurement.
{"formula": "Ba2CdIrO6", "space_group": "Fm-3m", "property": "refractive index and optical absorption", "method": {"name": "r²SCAN by independent particles, moved to HSE06's gap, without excitons, local fields, phonons or spin–orbit coupling", "program": "dft", "known_error": "We have no test on magnets, and in our tests on 54 other crystals with direct gaps over 1.2 eV, it missed the refractive index measured below the gap by 3% on average."}, "notes": ["Spin–orbit coupling, which is left out, may change the gap and this spectrum.", "The onsets share the error of HSE06's gap. In our one test on a magnet of a 4d or 5d metal HSE06's gap was about 2 eV wider than the measured one, and in 44 magnetic insulators of 3d metals it missed by 0.7 eV on average.", "The remaining notes are on the crystal's structure and ground state.", "With spin–orbit coupling a gap in r²SCAN is usually too narrow, so it needn't be nearer the real one than the gap without.", "The magnetic orders were compared without spin–orbit coupling, which is strong on Ir, and can change which is lowest.", "r²SCAN can choose the wrong magnetic order, or give one to a crystal that really has none."], "caution": "Some of these results are doubtful; see the notes after them.", "structure": {"cell": {"a": 8.332}, "sites": [["Ba", "8c", 0.25, 0.25, 0.25], ["Cd", "4a", 0, 0, 0], ["Ir", "4b", 0.5, 0.5, 0.5], ["O", "24e", 0.2685, 0, 0]], "relaxed_in": "r²SCAN", "starting_structure": "a calculated one from the Alexandria database"}, "values": {"refractive_index_at_long_wavelengths": 2.38, "electronic_permittivity": 5.67, "refractive_index_at_589_nm": 2.72, "abbe_number": null, "onset_of_direct_absorption_at_1_per_μm_eV": 2.31, "onset_above_band_gap_eV": 0.27, "onset_of_direct_absorption_at_10_per_μm_eV": 2.47, "direct_absorption_at_589_nm_per_μm": 0, "efficiency_of_an_ideal_solar_cell_0.5_μm_thick_by_direct_absorption_percent": 15.4}, "ground_state": {"method": "r²SCAN", "program": "dft", "energy_above_hull_meV_per_atom": 0, "magnetic_order": "antiferromagnetic"}, "notes_on_the_results": {"notes": ["Every transition is moved up by 1.19 eV, which makes the least direct gap 2.16 eV, as in HSE06. The band gap in HSE06 is 2.04 eV, and without phonons nothing is absorbed between the two.", "The transition across r²SCAN's least direct gap is weak: its Kane energy 2|p|²/m is 0.02 eV, as a mean over polarisations. That is summed over the 2 transitions within about 0.03 eV of the lowest. The first transition at that point whose mean Kane energy is 1 eV or more lies 1.60 eV higher.", "Some polarisation reaches 1 per μm at 2.19 eV, and at 2.33 eV all of them do, a spread of 0.14 eV. In between, the strongest absorption falls back to 1.1 per μm, at 2.30 eV.", "Up to 9 eV, the mean ε₂, smoothed by 0.1 eV, has peaks of 5.0 at 2.6 eV, 3.3 at 3.2 eV and 8.9 at 4.0 eV.", "The mean index rises by 0.5923 from 656 to 486 nm, for an Abbe number of 2.9, which doesn't count, since the crystal absorbs at or near those wavelengths.", "Sunlight (AM1.5G) offers 13.7 mA/cm² above the band gap of 2.04 eV, of which a film 500 nm thick on a mirror, with no reflection at its front, absorbs 9.7 by direct transitions. With only the radiative loss of a perfect absorber with that gap, a film's efficiency would be 15.4%. That is as uncertain as the absorption near the edge.", "The shift exceeds the gap that it corrects, so the strength of the absorption near the edge is uncertain. Where that absorption is strong, the index is uncertain too, even at long wavelengths. In a magnet one shift for all transitions is crude, and those within an ion's own shell, which colour many such crystals, are missing. Its magnetic order, with its orbitals, has less symmetry than the given structure, and so adds to any difference between polarisations. Domains, or warmth, would average that part out. If p, d or f levels of Ir form a band edge, spin–orbit coupling mixes them, which can brighten a weak or forbidden transition, though not one that parity forbids, and can shrink the spread between polarisations.", "The order of its spins splits polarisations that the given structure makes alike, so the spread of the onsets is unsure, and the birefringence may owe something to that order.", "The remaining notes are on the crystal's structure and ground state.", "Without a U, the gap in r²SCAN of a compound with moments on an open d shell can be several times too narrow."]}, "run_times": {"this_property": ["HSE06 single point with band energies (20 atoms, 32 k-points, bands at 1 k-point, spin-polarised): 15 s on 16 vCPUs (AMD EPYC).", "r²SCAN single point with independent-particle optics (20 atoms, 150 k-points, 75-point k-mesh for the optics, 185 bands, k·p interpolation between the k-points, spin-polarised): 81 s on 16 vCPUs (Intel Xeon).", "r²SCAN single point with independent-particle optics (20 atoms, 150 k-points, 1 k-point for the optics, 57 empty bands, spin-polarised): 17 s on 16 vCPUs (AMD EPYC).", "Together these used 30 vCPU-minutes."]}}